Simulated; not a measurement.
{"material": "amorphous SiO₂/largely crystalline HfO₂ with an oxide layer of 75% Pm and 25% Ce", "family": "dipole layers between amorphous silica and largely crystalline hafnia", "design": {"dopant": "Ce", "codopant": "Pm", "share": 75}, "added_cations_1e14_per_cm2": {"Ce": 1.81, "Pm": 5.44}, "method": "Learned potentials made this structure. NEP89 quenched the two films, and PET-MAD relaxed them, and then, with every mass set to 25 u, melted the middle of the stack at 5000 K, held it at 3200 K for 4.5 ps, cooled it to 1400 K in 9 ps and then to 100 K, and relaxed it. r²SCAN in our DFT code at 500 eV (PAW, Γ point, dipole correction) then relaxed it for up to 12 steps, towards 0.12 eV/Å. Atoms tagged 0 stayed where the potentials put them, and those tagged 2 moved as one body. The undoped stacks' and crystalline oxides' values were calculated beforehand in our DFT code, with the same PAW files. A threshold shift is the vacuum step of a blank, which is the same stack with a layer of HfO₂, less this stack's. The learned potential is poor for open 4f shells, so it melted La in place of Pm, and only the DFT relaxation tells the two apart. There Pm is trivalent, with its 4f electrons held in the core, so their levels are left out of the gap.", "check_against_measurements": "This method missed its check: for six elements, differences between mean shifts were 0.32 V off, where 0.25 was allowed and predicting no change gives 0.44. That supports a large change's direction, and not its size. The other quantities are unchecked. No measured shift was compared for Ce. No measured shift was compared for Pm.", "limits": "There is no silicon channel, gate metal or fixed charge, and the layer was put at the interface by hand. The potentials have no explicit long-range electrostatics. PET-MAD's energies favour large dipoles more than r²SCAN's do, so it probably exaggerates differences between layers. The slab's free faces can set its gap. The melt's height is fixed by an assumed volume for each oxide, which the added thickness mostly repeats.", "note": "This is one small glass. Its step scatters from glass to glass by 0.6 to 1.2 V, depending on the layer, so only the mean of many is a prediction. A state's shares are as our DFT code divides it among the atoms, and another division would give other shares.", "caution": "Some of these results are doubtful; see the notes after them.", "zero_of_the_shifts": "The blank only adds HfO₂ to HfO₂, which should shift nothing, yet its vacuum step lies 0.26 ± 0.05 V from that of the stack with no layer, for an unknown cause. So the zero of these shifts is unsure by about that much, and those from the blank were mostly more negative than the measured ones.", "threshold_shift_of_all_cells_V": {"mean": -0.546, "standard_error": 0.064, "cells": 127, "mean_from_the_stack_with_no_layer": -0.279}, "r2SCAN": {"vacuum_step_hafnia_less_silica_eV": -0.422, "slab_gap_eV": 1.322, "highest_filled_state_shares": {"Si": 0.01, "O": 0.89, "Hf": 0.04, "Ce": 0.05, "Pm": 0.01}, "lowest_empty_state_shares": {"Si": 0.0, "O": 0.03, "Hf": 0.0, "Ce": 0.97, "Pm": 0.0}, "threshold_shift_V": -0.845, "largest_force_left_eV_per_angstrom": 0.954, "dopants": {"Ce": {"effective_coordination_number": 3.32, "oxygen_bond_angstrom": 2.137, "share_of_its_oxygens_on_Si": 0.62, "share_of_its_oxygens_on_Hf": 0.38}, "Pm": {"effective_coordination_number": 5.47, "oxygen_bond_angstrom": 2.367, "share_of_its_oxygens_on_Si": 0.4, "share_of_its_oxygens_on_Hf": 0.56}}, "Si_O_Si_bridges": 41, "oxygens_on_one_Si": 14, "O_O_bonds": 0}, "structure_from_the_learned_potentials": {"cell_angstrom": [10.5, 10.5, 30.0], "elements": "Si O Si O O O O O O Si O O Si O O O Si O O O Si O O O Si O O O O O Si O Si Si Si Si Si Si O O O O O Si Si O O O Si O O Si O Si Si O O Si O Si O O O O Si O O O O O Si O O O O Hf O O O O Hf O O Hf O Hf Hf O O O O O Hf O Hf O Hf O Hf Hf Hf O Hf O Hf O Hf O Hf O O Hf O O Hf O Hf O O O O O O Hf Hf Hf Hf O O O O Hf O O O O O O O O O Hf O O O Ce O O O Pm Pm O O O O Ce Pm Pm O Pm O O Pm O O", "tags": "110101100111101110000000111110101111000111001001001010011001101110010001122221121222121211112112111212122211222112112211121112211222222211112212111111111111111111111", "positions_angstrom": [[6.465, 1.484, 15.218], [9.633, 7.079, 14.924], [9.562, 9.841, 6.764], [2.233, 9.942, 12.749], [8.583, 8.67, 6.156], [7.467, 1.477, 13.879], [1.783, 1.802, 12.289], [3.155, 3.699, 8.319], [9.185, 4.072, 6.059], [4.684, 3.78, 14.254], [2.703, 0.084, 10.276], [4.342, 1.293, 11.857], [8.206, 7.474, 9.662], [2.905, 9.26, 8.051], [4.118, 8.331, 10.412], [5.636, 3.115, 10.236], [2.859, 9.08, 9.672], [1.441, 1.63, 7.754], [7.373, 2.01, 6.238], [2.531, 6.176, 7.769], [7.741, 3.559, 6.69], [5.068, 5.57, 8.048], [2.299, 7.861, 5.828], [6.284, 1.317, 8.51], [2.804, 0.64, 11.799], [1.026, 3.094, 9.968], [9.665, 8.188, 9.845], [5.502, 0.192, 15.201], [3.15, 6.731, 12.503], [8.574, 0.166, 7.78], [6.976, 7.391, 12.279], [7.752, 3.458, 8.345], [4.124, 6.877, 11.212], [6.918, 2.485, 9.446], [4.753, 2.897, 11.574], [0.636, 9.692, 13.213], [7.122, 0.737, 7.253], [2.515, 6.272, 6.151], [0.587, 4.054, 7.774], [4.371, 5.37, 14.524], [9.962, 0.264, 12.773], [3.632, 5.786, 10.115], [2.121, 0.061, 5.85], [1.067, 1.28, 6.185], [3.133, 6.5, 14.143], [4.037, 5.784, 5.674], [10.129, 0.573, 5.851], [1.643, 8.134, 10.125], [3.575, 5.255, 8.603], [0.416, 9.106, 7.275], [7.52, 1.446, 16.467], [7.108, 8.424, 6.854], [1.64, 6.11, 14.606], [5.492, 5.781, 6.488], [1.964, 9.177, 6.725], [7.436, 8.214, 10.919], [5.612, 6.623, 11.806], [1.657, 3.068, 8.491], [7.347, 8.009, 8.414], [2.264, 3.312, 12.69], [8.361, 5.886, 9.672], [6.373, 9.893, 6.695], [0.94, 4.124, 12.934], [0.162, 6.111, 11.256], [0.315, 7.673, 10.879], [0.985, 2.749, 5.476], [1.237, 5.369, 5.603], [8.002, 1.963, 10.498], [6.233, 7.219, 6.222], [6.572, 4.59, 6.162], [0.334, 4.105, 6.174], [0.198, 8.318, 12.39], [5.575, 2.932, 15.335], [2.376, 8.242, 22.703], [0.613, 3.308, 24.518], [4.125, 7.128, 22.99], [5.871, 5.721, 22.504], [0.527, 8.452, 17.221], [4.037, 1.707, 20.874], [7.629, 0.501, 24.455], [5.745, 0.443, 20.389], [4.121, 3.312, 24.517], [0.62, 0.499, 24.461], [4.119, 1.877, 22.992], [0.63, 4.35, 20.641], [0.625, 7.125, 22.997], [9.372, 5.445, 20.325], [7.617, 3.311, 24.514], [7.684, 6.891, 20.793], [4.085, 4.358, 20.683], [9.476, 6.805, 18.791], [2.367, 1.672, 18.81], [9.368, 4.461, 24.091], [0.634, 1.709, 20.834], [5.882, 5.448, 20.306], [2.364, 0.464, 22.506], [9.508, 0.424, 20.363], [2.39, 6.968, 18.926], [0.701, 2.974, 19.15], [2.367, 4.46, 24.092], [2.382, 0.308, 20.346], [5.869, 2.992, 22.696], [0.665, 8.226, 19.253], [4.118, 5.752, 24.458], [0.615, 1.874, 22.989], [4.131, 8.56, 24.518], [7.636, 7.939, 18.897], [0.62, 6.875, 20.85], [5.87, 4.462, 24.086], [7.625, 8.561, 24.516], [5.876, 8.244, 22.695], [4.183, 8.196, 19.192], [7.656, 4.364, 20.322], [9.368, 5.721, 22.511], [2.381, 5.544, 20.382], [5.859, 6.839, 18.817], [9.378, 9.713, 24.087], [9.379, 8.242, 22.703], [2.353, 4.192, 18.724], [5.514, 1.571, 18.78], [0.67, 9.687, 20.668], [0.63, 8.557, 24.524], [7.72, 8.475, 16.964], [4.042, 2.99, 19.201], [9.985, 5.87, 13.413], [7.62, 1.877, 22.985], [5.878, 9.71, 24.087], [4.148, 6.86, 20.844], [9.044, 3.981, 12.254], [5.872, 0.468, 22.504], [7.616, 5.753, 24.464], [7.625, 7.128, 22.991], [4.122, 0.501, 24.46], [2.366, 2.989, 22.706], [9.374, 0.467, 22.5], [2.361, 5.716, 22.508], [6.744, 8.668, 13.259], [3.62, 7.857, 14.877], [4.08, 9.684, 20.587], [9.741, 1.472, 18.651], [0.619, 5.75, 24.468], [2.376, 9.71, 24.092], [9.17, 9.365, 19.146], [9.367, 2.995, 22.698], [4.448, 8.724, 17.3], [9.753, 2.565, 13.991], [3.334, 3.68, 11.509], [9.711, 4.198, 18.482], [5.595, 4.173, 18.659], [2.52, 9.439, 16.308], [5.9, 8.427, 15.493], [5.515, 3.52, 12.857], [2.356, 9.452, 18.792], [0.665, 9.573, 14.801], [8.127, 6.415, 12.765], [9.64, 4.2, 10.361], [7.559, 2.868, 18.367], [0.054, 6.069, 16.563], [7.647, 1.311, 20.702], [9.391, 10.142, 16.587], [3.189, 3.144, 14.05], [10.37, 1.631, 15.588], [7.779, 0.092, 12.05], [6.327, 9.296, 19.52], [9.642, 4.485, 14.906]]}, "structure_after_r2SCAN": {"cell_angstrom": [10.5, 10.5, 30.0], "elements": "Si O Si O O O O O O Si O O Si O O O Si O O O Si O O O Si O O O O O Si O Si Si Si Si Si Si O O O O O Si Si O O O Si O O Si O Si Si O O Si O Si O O O O Si O O O O O Si O O O O Hf O O O O Hf O O Hf O Hf Hf O O O O O Hf O Hf O Hf O Hf Hf Hf O Hf O Hf O Hf O Hf O O Hf O O Hf O Hf O O O O O O Hf Hf Hf Hf O O O O Hf O O O O O O O O O Hf O O O Ce O O O Pm Pm O O O O Ce Pm Pm O Pm O O Pm O O", "tags": "110101100111101110000000111110101111000111001001001010011001101110010001122221121222121211112112111212122211222112112211121112211222222211112212111111111111111111111", "positions_angstrom": [[6.958, 1.571, 15.152], [10.221, 7.04, 14.636], [9.562, 9.841, 6.764], [2.365, 10.014, 12.666], [8.583, 8.67, 6.156], [7.734, 1.527, 13.692], [1.914, 1.952, 12.37], [3.155, 3.699, 8.319], [9.185, 4.072, 6.059], [5.057, 3.734, 14.201], [2.604, 0.154, 10.229], [4.369, 1.356, 11.698], [8.264, 7.437, 9.603], [2.905, 9.26, 8.051], [4.1, 8.416, 10.448], [5.64, 3.195, 10.15], [2.84, 9.127, 9.682], [1.441, 1.63, 7.754], [7.373, 2.01, 6.238], [2.531, 6.176, 7.769], [7.741, 3.559, 6.69], [5.068, 5.57, 8.048], [2.299, 7.861, 5.828], [6.284, 1.317, 8.51], [2.831, 0.758, 11.736], [1.034, 3.093, 9.967], [9.765, 8.054, 9.632], [6.164, 0.223, 15.383], [3.326, 6.634, 12.565], [8.574, 0.166, 7.78], [7.052, 7.512, 12.241], [7.752, 3.458, 8.345], [4.166, 6.932, 11.199], [6.907, 2.49, 9.432], [4.82, 2.943, 11.525], [0.804, 9.754, 13.173], [7.122, 0.737, 7.253], [2.515, 6.272, 6.151], [0.587, 4.054, 7.774], [4.914, 5.339, 14.407], [10.172, 0.42, 12.916], [3.654, 5.84, 10.099], [2.121, 0.061, 5.85], [1.067, 1.28, 6.185], [3.823, 6.555, 14.138], [4.037, 5.784, 5.674], [10.129, 0.573, 5.851], [1.694, 8.077, 10.096], [3.575, 5.255, 8.603], [0.416, 9.106, 7.275], [8.258, 1.722, 16.147], [7.108, 8.424, 6.854], [2.61, 6.507, 15.198], [5.492, 5.781, 6.488], [1.964, 9.177, 6.725], [7.673, 8.234, 10.902], [5.701, 6.801, 11.692], [1.657, 3.068, 8.491], [7.347, 8.009, 8.414], [2.459, 3.432, 12.864], [8.34, 5.842, 9.663], [6.373, 9.893, 6.695], [1.207, 4.306, 13.291], [0.114, 6.167, 11.318], [0.326, 7.697, 10.818], [0.985, 2.749, 5.476], [1.237, 5.369, 5.603], [8.007, 1.977, 10.474], [6.233, 7.219, 6.222], [6.572, 4.59, 6.162], [0.334, 4.105, 6.174], [0.152, 8.624, 12.149], [5.98, 2.93, 15.265], [3.071, 8.214, 22.44], [1.308, 3.281, 24.256], [4.82, 7.101, 22.727], [6.566, 5.694, 22.241], [1.028, 8.308, 17.045], [4.739, 1.676, 20.596], [8.324, 0.474, 24.192], [6.426, 0.404, 20.122], [4.816, 3.285, 24.254], [1.315, 0.472, 24.198], [4.814, 1.85, 22.729], [1.309, 4.294, 20.365], [1.32, 7.098, 22.734], [10.059, 5.399, 20.079], [8.312, 3.284, 24.251], [8.378, 6.864, 20.539], [4.782, 4.315, 20.407], [10.112, 6.721, 18.515], [3.058, 1.651, 18.552], [10.063, 4.433, 23.829], [1.318, 1.68, 20.558], [6.574, 5.405, 20.054], [3.059, 0.437, 22.244], [10.206, 0.384, 20.145], [3.045, 6.937, 18.7], [1.395, 2.936, 18.862], [3.062, 4.433, 23.829], [3.058, 0.272, 20.052], [6.564, 2.965, 22.434], [1.326, 8.186, 19.059], [4.813, 5.724, 24.195], [1.31, 1.847, 22.727], [4.827, 8.533, 24.255], [8.301, 7.896, 18.653], [1.28, 6.817, 20.598], [6.565, 4.434, 23.823], [8.32, 8.533, 24.253], [6.571, 8.217, 22.432], [4.861, 8.137, 18.946], [8.364, 4.316, 20.108], [10.063, 5.693, 22.248], [3.068, 5.486, 20.121], [6.552, 6.794, 18.567], [10.073, 9.686, 23.824], [10.074, 8.215, 22.44], [3.044, 4.162, 18.476], [6.248, 1.536, 18.516], [1.36, 9.652, 20.454], [1.325, 8.53, 24.261], [8.416, 8.551, 16.735], [4.752, 2.955, 18.915], [9.857, 5.71, 13.332], [8.316, 1.849, 22.723], [6.573, 9.683, 23.824], [4.842, 6.812, 20.581], [9.281, 3.838, 12.223], [6.568, 0.441, 22.241], [8.311, 5.726, 24.201], [8.32, 7.1, 22.728], [4.817, 0.474, 24.197], [3.061, 2.961, 22.444], [10.069, 0.44, 22.237], [3.057, 5.689, 22.245], [7.014, 8.867, 13.144], [4.488, 7.966, 14.441], [4.746, 9.66, 20.289], [10.401, 1.399, 18.401], [1.314, 5.722, 24.206], [3.072, 9.683, 23.829], [9.833, 9.303, 18.98], [10.062, 2.968, 22.435], [4.992, 8.485, 17.028], [9.985, 2.511, 14.216], [3.456, 3.809, 11.613], [10.383, 4.14, 18.182], [6.346, 4.127, 18.426], [3.003, 8.851, 16.031], [6.513, 8.555, 15.419], [5.74, 3.414, 12.751], [2.944, 9.414, 18.494], [0.986, 9.51, 14.734], [8.007, 6.417, 12.894], [9.609, 4.146, 10.302], [8.259, 2.818, 18.271], [0.571, 6.032, 16.361], [8.336, 1.292, 20.425], [10.111, 10.158, 16.577], [3.506, 3.199, 14.125], [11.063, 1.636, 15.568], [8.107, 0.124, 12.021], [6.984, 9.261, 19.234], [9.668, 4.489, 14.991]]}, "notes_on_the_results": {"known_limit": "Where our DFT code holds a lanthanide's 4f shell in the core, it uses pslibrary's PAW files with an added f projector. That projector was set by agreement with VASP, so a repeat in VASP isn't wholly independent. "}, "run_times": ["melt and quench of 2 cells with the learned potential PET-MAD, 64 runs (165 atoms): 2,588 to 6,067 s each on 4 vCPUs (AMD EPYC, Intel Xeon).", "r²SCAN relaxation in our DFT code, 128 runs (165 atoms): 529 to 2,604 s each on 16 vCPUs (AMD EPYC, Intel Xeon).", "HSE06 single point in our DFT code, 4 runs (165 atoms): 817 to 1,322 s each on 16 vCPUs (AMD EPYC, Intel Xeon)."]}